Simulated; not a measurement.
{"property": "core-level binding energies and their shifts (XPS)", "surface": "α-cristobalite SiO₂(101) with 4.9 single silanols per nm²", "species": "What this step leaves on the surface.", "step": "First ligand exchange, on α-cristobalite SiO₂(101) with 4.9 single silanols per nm²: SiH(NMe₂)₃ binds at O–H and loses H as H₂", "equation": "O–H* + SiH(NMe₂)₃ → O–Si(NMe₂)₃* + H₂", "notation": "A star marks what is bound to the surface. NMe₂ is dimethylamido.", "molecules": ["SiH(NMe₂)₃, tris(dimethylamino)silane (3DMAS)", "H₂, hydrogen"], "structure_from": "r²SCAN+rVV10 in our DFT code relaxed it, after a search with a learned potential. In that functional the step's energy is -1.91 eV, where a negative one is downhill. That doesn't show that the step occurs, and the product may have lower forms.", "series": ["Core levels after a step on several surfaces: SiH(NMe₂)₃ binds at X–H and loses H as H₂, changing the surface", "Core levels after a step on α-cristobalite SiO₂(101) with 4.9 single silanols per nm²: Si(NMe₂)₃L binds at O–H and loses L as HL, changing the ligand L", "Core levels after a step on α-cristobalite SiO₂(101) with 4.9 single silanols per nm²: a precursor of Si binds at O–H and loses H as H₂, changing the rest of the precursor", "Core levels after a step on α-cristobalite SiO₂(101) with 4.9 single silanols per nm²: SiH(NMe₂)₃ binds at O–H and loses L as HL, changing which ligand L reacts"], "slab": "The slab was cut from the bulk crystal, with two sheets of tetrahedra. Its lowest layers are held at the bulk's places, and their cut bonds are capped with H. Its top was annealed with the learned potential PET-MAD-S 1.6, and r²SCAN+rVV10 then chose among several forms. Here its cell has 64 O, 33 Si, 33 H, 6 C and 3 N in all, on 1.63 nm², which makes 0.61 of the added species per nm².", "definition": "A binding energy is the energy that takes one electron out of that atom's core shell, with the other electrons relaxed and the nuclei held, as in the main line of an X-ray photoelectron spectrum (XPS). It counts from the clean face's vacuum level, with the substrate's own lines held where they are on the clean face, as spectra are aligned in practice. A measured spectrum counts from the sample's Fermi level, and so lies several eV lower, so it's the distances between the lines here, the substrate's included, that compare with one. A shift is this line less the other, so that a positive one is a higher binding energy. Its initial-state part is the change in the depth of the shell's Kohn–Sham level without a hole, and its final-state part is the rest, which is negative where the hole is better screened. Satellites, multiplets and vibrations are left out.", "method": "Plane-wave PAW DFT in VASP 6.6.1, in r²SCAN, HSE06 and PBEsol, all on that one structure, with a cutoff of 450 eV, real-space projectors, Gaussian smearing of 0.05 eV, the Γ point, and the Coulomb kernel cut off across the vacuum. The PAW files are O, Si_GW, H, C and N_GW. Each energy is the difference of two self-consistent total energies, with and without the hole (ΔSCF). The hole is spherical and has no spin, and the rest of the core is frozen. The runs have no spin. The electron leaves the slab. Our own classical correction turns the thin slab, with a hole in every cell, into a thick solid with one hole. It treats the hole as a charge in a layered dielectric (after Komsa and Pasquarello, Phys. Rev. Lett. 110, 095505, 2013), whose permittivity is the slab's own answer to a field in r²SCAN. With a hole the bands' fillings are held, with few or no empty bands, so VASP's warnings of too few bands and of their order are expected. The energy is minimised until a step gains under 3 meV, or for at most 16 steps (twice, if those still gain over 30), in PBEsol from the ground state's orbitals, and then in each other functional from the last one's. That aims at the state which grows out of the ground state, though where the hole pulls an empty level down, electrons can drift into it. Charges are Bader's, from critic2, and count the hole's own. They're only a rough guide to a shift, since a hole makes its atom's basin swell, and the border between two atoms of one element moves easily. So a species' gain of Bader electrons overstates what the hole draws from the slab, most of all where its atom is bonded to the surface. A bond here is a distance within about 0.4 Å of the sum of two covalent radii. For H that is 0.3 Å, so a line's fragment may be named without an H that bridges to the surface.", "scale": "The calculation gives only differences, so each functional is made to match one measured line of each element, which no shift depends on: Si 2p3/2 at 107.1 eV in SiH4 gas (our estimate from the 107.3 eV that Ozaki et al., 2016 give for Si 2p, which we take for the doublet's centre); N 1s at 405.52 eV in NH3 gas (as given by Jana and Herbert, 2023); C 1s at 290.84 eV in CH4 gas (as given by Wang and Chong, 2025); O 1s at 539.9 eV in H2O gas (as given by Ozaki et al., 2016).", "known_errors": "Our lab check was on OH, water and small molecules on oxides, half of them on TiO₂. r²SCAN missed 14 measured shifts between two lines of one element in one sample by 0.30 eV on average, or 11% of their mean size (HSE06 by 0.31 eV and PBEsol by 0.29 eV), and by 1.1 at most, and had the right sign in 14 of the 14 of 0.2 eV or more. It missed 4 distances between lines of unlike elements by 0.34 eV on average, or 0.16% (HSE06 by 0.26 eV and PBEsol by 0.53 eV), and by 0.5 at most. That met our own marks. It had no case like this one, with such a species on this sort of substrate, so these values' errors may be larger. On the molecules by which we chose the PAW files, r²SCAN's shifts differed on average from those of all-electron PySCF, whose whole core relaxes, by 0.18 eV for Si (7%; 6 molecules; 0.11 eV in the final-state part alone), 0.04 eV for N (1%; 8 molecules; 0.02 eV in the final-state part alone), 0.05 eV for C (1%; 10 molecules; 0.03 eV in the final-state part alone) and 0.03 eV for O (2%; 8 molecules; 0.05 eV in the final-state part alone). In tests on a few insulators and semiconductors, a line moved by 0.03 eV on average and 0.16 at most with the holes twice as far apart, at the same coverage (21 holes, in PBEsol); by 0.03 eV on average and 0.10 at most with a thicker slab (9 holes, in PBEsol); by 0.01 eV on average and 0.08 at most with a finer k-mesh (15 holes, in PBEsol); by 0.03 eV on average and 0.13 at most with a cutoff of 600 eV and exact projectors (9 holes, in r²SCAN). Between our thin slabs of one compound, the distance of the substrate's own lines from each other varies by up to about 0.4 eV (0.7 in SrTiO₃). No shift of a surface species from a free molecule was checked against measurements, and such a one also has the error of the face's vacuum level. The lines are for this coverage, and include the field of the species in the other cells. In three PBEsol tests outside metals, a quarter of the coverage moved a line by 0.14 to 0.37 eV, or 14 to 27% of the species' change to the vacuum level. A line also depends on its structure: bonds 0.02 Å shorter moved one molecule's Hf 4f by 0.22 eV.", "substrate": {"about": "Its own lines are of a hole on one atom near the clean slab's middle, which is only 4 Å under its outermost atoms, moved by their initial-state shifts to the mean of that element's atoms there.", "binding_energy_eV": {"Si 2p3/2": {"r²SCAN": 108.64, "HSE06": 108.69, "PBEsol": 108.4}, "O 1s": {"r²SCAN": 537.97, "HSE06": 537.95, "PBEsol": 537.94}}, "electronic_permittivity_in_the_slab's_middle_in_r²SCAN": 2.2, "change_of_the_vacuum_level_from_the_clean_face's_in_r²SCAN_eV": -0.57}, "lines": [{"line": "Si 2p3/2", "atom": "Si1", "which_is": "Si in C6H18N3Si, bonded to 3 N, and to O of the surface", "atoms_like_it_with_itself": 1, "bond_lengths_ang": {"N": [1.7, 1.7, 1.76], "surface O": [1.64]}, "height_over_the_clean_face's_outermost_heavy_atom_ang": 1.6, "binding_energy_eV": {"r²SCAN": 107.04, "HSE06": 107.09, "PBEsol": 106.89}, "shifts": [{"from": "the substrate's own line", "eV": {"r²SCAN": -1.6, "HSE06": -1.6, "PBEsol": -1.51}, "initial-state_part_in_r²SCAN_eV": -1.24, "final-state_part_in_r²SCAN_eV": -0.36}, {"from": "free SiH(NMe2)3's Si bonded to H and 3 N", "eV": {"r²SCAN": 0.88, "HSE06": 0.88, "PBEsol": 0.81}, "initial-state_part_in_r²SCAN_eV": 1.4, "final-state_part_in_r²SCAN_eV": -0.52}], "in_r²SCAN": {"bader_charge_without_and_with_the_hole_e": [3.11, 3.15], "species'_gain_of_bader_electrons_with_the_hole": 0.2, "correction_for_the_hole's_images_already_included_eV": 2.25}}, {"line": "N 1s", "atom": "N2", "which_is": "N in C6H18N3Si, bonded to 2 C and Si", "atoms_like_it_with_itself": 2, "bond_lengths_ang": {"C": [1.45, 1.45], "Si": [1.7]}, "height_over_the_clean_face's_outermost_heavy_atom_ang": 2.5, "binding_energy_eV": {"r²SCAN": 403.98, "HSE06": 404.02, "PBEsol": 404.12}, "shifts": [{"from": "free SiH(NMe2)3's N bonded to 2 C and Si", "eV": {"r²SCAN": 0.24, "HSE06": 0.23, "PBEsol": 0.21}, "initial-state_part_in_r²SCAN_eV": 0.72, "final-state_part_in_r²SCAN_eV": -0.48}], "in_r²SCAN": {"bader_charge_without_and_with_the_hole_e": [-1.58, -1.34], "species'_gain_of_bader_electrons_with_the_hole": 0.08, "correction_for_the_hole's_images_already_included_eV": 2.31}}, {"line": "N 1s", "atom": "N3", "which_is": "N in C6H18N3Si, bonded to 2 C and Si", "atoms_like_it_with_itself": 1, "bond_lengths_ang": {"C": [1.46, 1.47], "Si": [1.76]}, "hydrogen_bonds": ["accepted from O, 1.67 Å from the H"], "height_over_the_clean_face's_outermost_heavy_atom_ang": 1.7, "binding_energy_eV": {"r²SCAN": 404.34, "HSE06": 404.39, "PBEsol": 404.47}, "shifts": [{"from": "free SiH(NMe2)3's N bonded to 2 C and Si", "eV": {"r²SCAN": 0.59, "HSE06": 0.6, "PBEsol": 0.56}, "initial-state_part_in_r²SCAN_eV": 1.29, "final-state_part_in_r²SCAN_eV": -0.7}], "in_r²SCAN": {"bader_charge_without_and_with_the_hole_e": [-1.51, -1.32], "species'_gain_of_bader_electrons_with_the_hole": 0.12, "correction_for_the_hole's_images_already_included_eV": 2.25}}, {"line": "C 1s", "atom": "C4", "which_is": "C in C6H18N3Si, bonded to 3 H and N", "atoms_like_it_with_itself": 6, "bond_lengths_ang": {"H": [1.09, 1.1, 1.1], "N": [1.45]}, "height_over_the_clean_face's_outermost_heavy_atom_ang": 2.6, "binding_energy_eV": {"r²SCAN": 291.18, "HSE06": 291.2, "PBEsol": 291.12}, "shifts": [{"from": "free SiH(NMe2)3's C bonded to 3 H and N", "eV": {"r²SCAN": 0.05, "HSE06": 0.06, "PBEsol": 0.01}, "initial-state_part_in_r²SCAN_eV": 0.57, "final-state_part_in_r²SCAN_eV": -0.52}], "in_r²SCAN": {"bader_charge_without_and_with_the_hole_e": [0.42, -0.72], "species'_gain_of_bader_electrons_with_the_hole": 0.06, "range_of_the_like_atoms'_initial-state_shifts_from_this_one_eV": [-0.06, 0.25], "correction_for_the_hole's_images_already_included_eV": 2.31}}, {"line": "O 1s", "atom": "O5", "which_is": "surface O bonded to Si, and to Si of the species", "atoms_like_it_with_itself": 1, "bond_lengths_ang": {"Si": [1.6], "species Si": [1.64]}, "height_over_the_clean_face's_outermost_heavy_atom_ang": 0.0, "binding_energy_eV": {"r²SCAN": 537.52, "HSE06": 537.47, "PBEsol": 537.51}, "shifts": [{"from": "the substrate's own line", "eV": {"r²SCAN": -0.46, "HSE06": -0.48, "PBEsol": -0.43}, "initial-state_part_in_r²SCAN_eV": -0.31, "final-state_part_in_r²SCAN_eV": -0.15}], "in_r²SCAN": {"bader_charge_without_and_with_the_hole_e": [-1.63, -0.91], "correction_for_the_hole's_images_already_included_eV": 2.13}}], "agreement_of_the_functionals": {"shifts_whose_sign_they_agree_on": 5, "shifts_whose_sign_they_disagree_on": 0, "other_shifts_within_0.1_eV_of_zero_in_one_or_more": 1, "their_mean_span": "0.06 eV, or 9% of the shifts' mean size"}, "clean_face's_top_atoms'_binding_energies_in_r²SCAN_eV": ["O bonded to H and Si, 0.3 Å deep: 538.52", "Si bonded to 4 O, 1.4 Å deep: 108.74", "O bonded to 2 Si, 1.3 Å deep: 538.13", "Si bonded to 4 O, 1.8 Å deep: 108.64", "O bonded to 2 Si, 1.9 Å deep: 538.04", "Si bonded to 4 O, 2.3 Å deep: 108.73", "O bonded to 2 Si, 2.9 Å deep: 537.98", "Si bonded to 4 O, 2.9 Å deep: 108.63"], "structure": {"about": "In Å, with z along the outward normal. The atoms with lines are numbered, and the rest of the species and the slab's nearest atoms follow.", "cell_ang": [[12.857, 0.0, 0.0], [-2.052, 12.692, 0.0], [0.0, 0.0, 23.0]], "atoms": ["Si1 0.00 0.00 0.00", "N2 1.04 -0.99 0.90", "N3 -1.67 -0.51 0.16", "C4 1.36 2.15 1.05", "O5 0.36 -0.26 -1.58", "C -1.84 -1.98 0.14", "C -2.56 0.10 1.15", "H -1.59 -2.42 1.12", "H -1.19 -2.42 -0.61", "H -2.87 -2.23 -0.10", "H -2.37 1.17 1.22", "H -2.42 -0.33 2.15", "H -3.60 -0.06 0.86", "C -0.63 2.68 -0.20", "N 0.14 1.64 0.45", "H -1.52 2.27 -0.68", "H -0.05 3.21 -0.96", "H -0.97 3.43 0.53", "H 2.00 2.66 0.31", "H 1.93 1.34 1.51", "H 1.12 2.88 1.84", "C 0.82 -1.20 2.31", "C 2.29 -1.54 0.42", "H -0.13 -0.77 2.62", "H 1.61 -0.73 2.92", "H 0.81 -2.27 2.56", "H 2.34 -2.62 0.59", "H 2.40 -1.36 -0.65", "H 3.16 -1.09 0.92", "Si 0.51 0.51 -2.98", "H -2.55 -0.32 -1.25", "H -3.52 1.82 -1.70", "O -3.66 2.79 -1.65", "H 1.44 -3.49 -1.50", "O 0.55 -3.73 -1.79", "O 0.75 -0.59 -4.14", "O 1.74 1.57 -2.90", "O -0.85 1.32 -3.32", "O -3.26 -0.22 -1.97", "O 2.90 -1.82 -3.31", "O 3.95 -3.45 -1.58", "O -2.53 -2.47 -3.32", "O -2.00 4.59 -2.89", "O 0.52 4.84 -3.56", "Si -3.27 3.60 -3.02", "Si 4.23 -2.68 -2.98", "H 4.18 -4.39 -1.53", "Si -3.35 -1.07 -3.34", "Si 1.73 -1.84 -4.43"]}, "run_times": ["the ground state of a slab in VASP, in PBEsol and then r²SCAN and then HSE06, with its answer to a field (139 atoms): 1,485 s on 16 vCPUs (AMD EPYC).", "a core hole of a slab in VASP, in PBEsol and then r²SCAN and then HSE06, 5 runs (139 atoms): 768 to 1,028 s each on 16 vCPUs (AMD EPYC, Intel Xeon)."]}